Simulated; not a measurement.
{"formula": "TlOsHCl6", "space_group": "Cm", "property": "orbital make-up of the electronic states", "method": {"name": "r²SCAN+rVV10, with Löwdin's projections of the states", "program": "our DFT code", "known_error": "In our tests on 61 crystals, our DFT code and VASP agreed within 0.05 eV on a centre and 1 point on a share nine times in ten, but another choice of orbitals often changes a share by 10 to 60% of itself, and typically moves a centre by 0.1 eV, or by 0.3 for an early metal's d and 0.7 for a metal's p."}, "notes": ["Our DFT code projects the states on free atoms' orbitals, made orthogonal by Löwdin's method, and our own script averages over energy, so counts and shares are approximate.", "A shell's centre is the mean energy of the middle 80% of its filled states, over all its element's atoms, and its marks are the means around their 10% and 90% points. Its count includes its share of the bonds, so a formally empty shell has one too.", "Energies are from the valence-band top, and states are counted down to −12 eV, or −17 for Tl 6s, Tl 6p and Cl 3p. A shell may have gaps between its marks, so its centre is a mean and needn't be a level. Weight in a distant band can pull a mark far out, and the centre too.", "The shares of the highest filled and the lowest empty state are means over any states that are degenerate with them. Those within 0.3 eV can differ, since a flatter band nearby can outweigh that state.", "The rest of the states lies in shells that aren't named, such as most elements' outer s, or in no orbital, as between the atoms. Most metals' empty p shells aren't projected on, so their neighbours' counts and shares take in part of that weight.", "These states are calculated without spin–orbit coupling, which would split Os 5d and Tl 6p.", "The remaining notes are on the crystal's structure and ground state.", "Without a U, the gap in r²SCAN+rVV10 of a compound with moments on an open d shell can be several times too narrow.", "The magnetic orders were compared without spin–orbit coupling, which is strong on Os, and can change which is lowest.", "r²SCAN+rVV10 can choose the wrong magnetic order, or give one to a crystal that really has none."], "values": {"filled_shells": {"Tl 6s": {"electrons_per_atom": 2.0, "centre_eV": -4.02, "lower_mark_eV": -5.9, "upper_mark_eV": -1.8}, "Tl 6p": {"electrons_per_atom": 0.7, "centre_eV": null, "lower_mark_eV": null, "upper_mark_eV": -1.4}, "Os 5d": {"electrons_per_atom": 6.1, "centre_eV": -3.47, "lower_mark_eV": -5.7, "upper_mark_eV": -0.4}, "H 1s": {"electrons_per_atom": 0.5, "centre_eV": -7.46, "lower_mark_eV": -7.8, "upper_mark_eV": -4.6}, "Cl 3p": {"electrons_per_atom": 5.3, "centre_eV": -3.41, "lower_mark_eV": -6.0, "upper_mark_eV": -1.6}}, "shares_within_0.3_eV_of_the_valence_band_top_percent": {"Os 5d": 60, "Cl 3p": 37, "Tl 6p": 1, "H 1s": 1, "the rest": 1}, "shares_within_0.3_eV_of_the_conduction_band_bottom_percent": {"Os 5d": 67, "Cl 3p": 28, "Tl 6p": 2, "Tl 6s": 1, "the rest": 2}, "shares_of_the_highest_filled_state_percent": {"Os 5d": 59, "Cl 3p": 39, "Tl 6p": 1, "the rest": 1}, "shares_of_the_lowest_empty_state_percent": {"Os 5d": 70, "Cl 3p": 26, "Tl 6p": 2, "the rest": 2}}, "structure": {"cell": {"a": 11.276, "b": 6.862, "c": 5.982, "beta": 98.6}, "sites": [["Tl", "2a", 0, 0, 0], ["Os", "2a", 0.3855, 0, 0.2731], ["H", "2a", 0.3751, 0, 0.7601], ["Cl", "2a", 0.2751, 0, 0.5789], ["Cl", "2a", 0.4948, 0, 0.9687], ["Cl", "4b", 0.0102, 0.2581, 0.4486], ["Cl", "4b", 0.2603, 0.2401, 0.0938]], "relaxed_in": "r²SCAN+rVV10", "starting_structure": "a calculated one from the Alexandria database"}, "ground_state": {"method": "r²SCAN+rVV10", "program": "our DFT code", "energy_above_hull_meV_per_atom": 55, "magnetic_order": "antiferromagnetic"}, "notes_on_the_results": {"notes": ["Part of Tl 6p lies far down, among the s bands, which pull its lower mark down to −15.7 eV, and can pull its centre too, which comes out at −5.90 eV, so neither is given as a value.", "The remaining notes are on the crystal's structure and ground state.", "The crystal's relaxation began in space group P1 with 9 atoms in the primitive cell, and ended within 0.03 Å of the higher symmetry of space group Cm."]}, "run_times": {"this_property": ["Our DFT code, r²SCAN+rVV10 single point with density of states (18 atoms, 80 k-points, 441-point k-mesh for the density of states, spin-polarised): 4.1 min on 16 vCPUs (Intel Xeon)."]}}